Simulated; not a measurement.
{"formula": "Ba(AsF6)F", "space_group": "P-1", "property": "point defect", "of": {"defect": "Ba vacancy"}, "method": {"name": "r²SCAN supercell at one k-point, searched from several starting structures in PBEsol, corrected for its size, and set against HSE06's band edges", "program": "VASP 6.6.1, with our DFT code for the band edges and the permittivity, and pydefect 0.10.1 for the correction"}, "notes": ["Charges from +2 to −2 were calculated, in a supercell of 90 atoms whose images lie 10.9 Å apart. There, at one mean-value k-point, away from Γ, VASP relaxed 55 defect structures with PBEsol, and then, with r²SCAN, the best at each charge that the defect held. A relaxation stops, often at its first step in the second functional, once it is predicted to gain under 4 meV more in the first or 8 meV in the second, and that gain is counted. One that runs out of steps may have up to 50 meV left. The size correction (after Kumagai and Oba) uses a static permittivity of 6.8 to 8.1 by axis.", "Only the nearest neighbours are listed, so longer bonds may be left out.", "The remaining notes are on the crystal's structure and ground state.", "The gap of a halide in r²SCAN is typically 25 to 35% too narrow, by our tests."], "caution": "Some of these results are doubtful; see the notes after them.", "structure": {"cell": {"a": 4.75, "b": 7.469, "c": 7.633, "alpha": 106.83, "beta": 102.17, "gamma": 90.23}, "sites": [["Ba", "2i", 0.1691, 0.3368, 0.2783], ["As", "2i", 0.3543, 0.1872, 0.7902], ["F", "2i", 0.0882, 0.0642, 0.846], ["F", "2i", 0.1305, 0.1816, 0.5783], ["F", "2i", 0.212, 0.3956, 0.9007], ["F", "2i", 0.2851, 0.5809, 0.5994], ["F", "2i", 0.3776, 0.6884, 0.2565], ["F", "2i", 0.4258, 0.7995, 0.9905], ["F", "2i", 0.4899, 0.977, 0.6895]], "relaxed_in": "r²SCAN", "starting_structure": "a guess, made by putting other elements into another crystal's structure, and relaxing or resizing it with learned potentials"}, "values": {"stable_charges": null, "transition_levels": null, "formation_energy_with_fermi_level_at_valence_band_top_eV": null, "formation_energy_with_fermi_level_in_mid_gap_eV": null}, "ground_state": {"method": "r²SCAN", "program": "our DFT code", "energy_above_hull_meV_per_atom": 0, "magnetic_order": "none"}, "notes_on_the_results": {"notes": ["The band edges are HSE06's, by our DFT code, 6.4 eV apart. Aligned by the mean electrostatic potential, HSE06's valence-band top lies 0.99 eV below r²SCAN's, and its conduction-band bottom 0.62 eV above r²SCAN's, whose gap is 4.77 eV with the supercell's settings. Unless it is said below, a deep level stays put while those edges move, so its depth changes by that edge's shift.", "The defect's levels aren't settled, since at a charge of +2 and 0 a run didn't finish or didn't settle.", "The study goes on without counting those runs of the defect, so none of the numbers below is settled. That leaves no calculated state at a charge of +2, though one there may be stable. It may lie far lower, so any formation energy below may be far too high, and any charge beyond those that were calculated is a guess. As the Fermi level rises through the gap, the defect's charge goes from 0 to −1, then −2. (0/−1) isn't settled: it comes out 0.68 eV above the valence-band top and 5.70 eV below the conduction-band bottom, but would move towards the trapped hole's level by as much as that one is too deep. The crossing (0/−2) doesn't depend on that, and lies 2.06 eV above the valence-band top. (−1/−2) lies 3.44 eV above the valence-band top and 2.95 eV below the conduction-band bottom: its hole traps itself on a single F (one with 2 Ba neighbours). That comes from the closed shell's own orbital, counted from the band edge, which avoids the self-interaction that spreads such a carrier. This level moves with that edge, so HSE06's shift is no part of its depth.", "At a charge of −2, its 10 nearest F (at first 2.54 to 3.09 Å away) move by up to 0.3 Å outwards. At a charge of 0, one F atom nearby moves 1.4 Å, and then has 1 F at 1.66 Å, while one other F atom moves 1.3 Å towards the site. At a charge of −1 the defect has the trapped hole. 76% of its orbital is on one F, with 23% on another F nearby. The first F's 2 bonds to Ba, of 2.43 Å, lengthen by 0.23 Å. The angle between those two bonds opens from 119° to 132°.", "Formation energy, not settled: 0.03 eV with the Fermi level in mid-gap (2.54 eV at the valence-band top and −6.11 eV at the conduction-band bottom), under the conditions of growth that favour the defect most, with a chemical potential, counted from the element at 0 K, of −11.02 eV for Ba, in equilibrium with F₂ gas at 1000 K and 1 bar and solid Ba(AsF₆)₂ (structure by analogy). Under the conditions that favour it least, it costs 3.92 eV more. Where the energy is below zero, the defect would form until it had moved the Fermi level.", "At a charge of −1 the defect can capture an electron from the conduction-band bottom, which frees 2.95 eV. Its luminescence isn't settled, since its levels aren't, so these numbers are only for information. The atoms then move, by 6.5 amu^½ Å in mass-weighted distance, and give 2.14 eV to phonons, so the emission peaks at 0.80 eV. Of that relaxation, 0.52 eV is the correction for the cell's size, mostly for the ions' polarisation beyond it. The motion and its forces are only those within the cell. By the forces that set off that motion, the phonons' mean energy is 37 meV, and so the Huang–Rhys factor is 57. That makes the band 0.67 eV wide at half its height in the cold, and 0.85 eV at 300 K. The two states' parabolas cross 0.08 eV up, which is the classical barrier to capture without light. Any error in HSE06's gap passes into these energies.", "At a charge of +2 and 0 at least one starting structure didn't settle, or rearranged the whole cell, and is left out. At a charge of 0 or above, the vacancy's holes can bond the anions around it in many ways. So further starting structures brought those anions together, or moved one towards the empty site. The most promising new structures, if any, were also relaxed in r²SCAN, and count where it finds them clearly lower. A still lower one isn't ruled out."], "on_the_method": {"known_error": "This sort of defect wasn't checked systematically, but donors' levels deeper than 0.1 eV were 0.4 eV from measured ones on average, and anion vacancies' 0.6 eV; formation energies were 0.5 eV off for Schottky and Frenkel pairs, nearly all in halides, and a like calculation of neutral oxygen vacancies was 0.8 eV off."}}, "run_times": {"this_property": ["Our DFT code, r²SCAN single point (18 atoms, 45 k-points): 18 s on 4 vCPUs (AMD EPYC).", "Our DFT code, HSE06 single point with band energies (18 atoms, 24 k-points, bands at 3 k-points): 83 s on 16 vCPUs (AMD EPYC).", "Our DFT code, r²SCAN single point with band energies (18 atoms, 72 k-points, bands at 4 k-points): 8 s on 16 vCPUs (AMD EPYC).", "Our DFT code, r²SCAN DFPT Γ-point phonons, permittivity and Born charges with their ground state (18 atoms, 45 k-points, further k-points of its own for the field's response): 59 s on 16 vCPUs (AMD EPYC).", "pydefect, finite-size charge corrections, 19 runs: 2 to 6 s each on 4 vCPUs, summing to 58 s.", "Its runs, timed or not, include those on the perfect crystal, and any on an element, but not those behind its hull of competing phases."]}}